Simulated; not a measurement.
{"subject": "Segregation of Cu in place of Si to the coincidence interface of tetragonal MoSi2(110) with bcc Ta(110)", "series": ["Guests in place of Si at the coincidence interface of tetragonal MoSi2(110) with bcc Ta(110), in which the guest changes", "Cu in place of Si at the interfaces of MoSi2 (C11b), in which the other material or the faces that meet changes"], "method": "Plane-wave PAW r²SCAN, at a cutoff of 450 eV, with no spin–orbit coupling, zero-point energy or entropy. The periodic cell has 164 sites and one guest for every 1.06 nm² of the interface, 9.1 Å from its images. Its size is fixed, and its second interface, whose atoms are held, is 13.6 Å away across the MoSi2. The learned potential PET-MAD proposed forms at the interface from 39 starts. r²SCAN relaxed 6 of those forms, mostly the likeliest to be lowest. The perfect crystal, in a cell of 81 sites, was searched likewise. Throughout, the perfect crystal included, the guest replaces one Si atom. It may prefer another sort of site, which isn't compared here. A guest beside a vacancy wasn't tried, and a large one may lie lower there. Nor was it tried on the sites of the Ta or inside that, where it may lie lower. Relaxations ran to 0.015 eV/Å, looser than the program's default, on 4 k-points with a Gaussian smearing of 0.25 eV. Each energy is a single point on 22 k-points, at a smearing of 0.15 eV, with a search for lower electronic states, extrapolated to no smearing. In those the program solves a few k-points and interpolates to the rest, which isn't its default, and the search's trials take a coarser mesh. The other cells' meshes are about as dense. The other methods are such single points on r²SCAN's lowest structures, scaled to their own volume of MoSi2: PBEsol (360 eV, lengths × 0.9978) and RPBE (360 eV, lengths × 1.0101). Neighbours are an element's atoms up to 1.25 times as far as its nearest. A segregation energy is a form's energy less that of the guest's lowest form in the perfect crystal, so a negative one means that the interface binds it. The perfect crystal's lowest form was also relaxed in r²SCAN in a cell of 432 sites. That changes its lowest energy by -0.34 eV in r²SCAN, -0.26 eV in PBEsol and -0.27 eV in RPBE, and the segregation energies count from there. Whether the guest would dissolve or precipitate isn't tested.", "known_errors": "In our tests on 6 cases at interfaces, twice the area moved the lowest segregation energy by 0.04 eV on average (8% of the mean size, and at most 0.11 eV), and the change in the work of separation by 0.07 eV on average (8% of the mean size, and at most 0.18 eV). Harder searches on other potentials found a form over 0.05 eV lower, in the bulk or at the interface, in none of 20 random cases, and on the faces in 4 of 20. None of those tests had a compound wire or SiO2. In MoSi2 and WSi2 a defect's energy can converge slowly with the cell's size. So a weak binding's sign may differ at a lower coverage. ", "lab_check": "Too few measurements could be compared to pass or fail our segregation energies at interfaces. Against the only one, a loosely measured enthalpy at Al's interface with Al₂O₃, r²SCAN bound the guest too weakly, by 57% of the measured size.", "clean_interface": {"method": "r²SCAN", "surface_cells_of_wire_and_partner": [3, 7], "angle_between_their_shortest_lattice_vectors_deg": 24.7, "wire_strain_percent": 0, "partner_principal_strains_percent": [1.4, -3.1], "wire_thickness_A": 13.6, "partner_thickness_A": 9.4, "wire_atoms_in_a_full_layer": 18, "wire_atoms_added_at_the_interface": 0, "wires_outer_layers": [{"atoms": 18, "spacing_from_the_partners_first_layer_A": 2.33}], "pairs_across_the_interface": {"Mo-Ta": {"shortest_A": 2.72, "within_3.89_A": {"pairs_per_nm2": 18.8, "mean_A": 3.07}}, "Si-Ta": {"shortest_A": 2.63, "within_3.37_A": {"pairs_per_nm2": 26.4, "mean_A": 2.77}}}, "work_of_separation_J_m2": 4.39, "work_of_parting_one_layer_within_the_wire_J_m2": 3.89, "found_by": "learned potentials' searches over translations and the number of the wire's formula units, with the lowest forms relaxed in r²SCAN. The orientation and termination were chosen, and the interface was kept sharp."}, "in_the_perfect_crystal": [{"form": "in place of Si", "r²SCAN": {"site_without_the_guest": {"neighbours": "9 Si at a mean 2.88 Å and 5 Mo at a mean 2.60 Å", "Voronoi_volume_A3": 13.4}, "guest_to_neighbours_A": {"Si": [2.51, 2.51, 2.51, 2.51, 2.53], "Mo": [2.65, 2.7, 2.7, 2.7, 2.7]}, "guest_Voronoi_volume_A3": 13.1, "largest_move_of_the_host_A": 0.1, "guest_Bader_charge_e": -0.18}}], "at_the_interface": [{"form": "in place of Si, 1.1 Å from the plane (the roomiest site)", "such_places_per_nm2": 3.77, "r²SCAN": {"site_without_the_guest": {"neighbours": "4 Si at a mean 2.62 Å, 4 Mo at a mean 2.61 Å and 2 Ta at a mean 2.73 Å", "Voronoi_volume_A3": 14.0}, "guest_to_neighbours_A": {"Si": [2.45, 2.49, 2.6, 2.65], "Mo": [2.61, 2.71, 2.74, 2.75], "Ta": [2.63, 2.76, 3.21]}, "guest_Voronoi_volume_A3": 13.8, "largest_move_of_the_host_A": 0.16, "guest_Bader_charge_e": -0.31, "segregation_energy_eV": -0.22}}, {"form": "in place of Si, 1.1 Å from the plane", "such_places_per_nm2": 3.77, "r²SCAN": {"site_without_the_guest": {"neighbours": "4 Si at a mean 2.63 Å, 4 Mo at a mean 2.63 Å and 3 Ta at a mean 2.85 Å", "Voronoi_volume_A3": 14.0}, "guest_to_neighbours_A": {"Si": [2.48, 2.53, 2.56, 2.64], "Ta": [2.61, 2.92, 2.93], "Mo": [2.64, 2.69, 2.73, 2.79]}, "guest_Voronoi_volume_A3": 13.9, "largest_move_of_the_host_A": 0.14, "guest_Bader_charge_e": -0.32, "segregation_energy_eV": -0.17}}, {"form": "in place of Si, 1.2 Å from the plane", "such_places_per_nm2": 3.77, "r²SCAN": {"site_without_the_guest": {"neighbours": "4 Si at a mean 2.61 Å, 4 Mo at a mean 2.61 Å and 2 Ta at a mean 2.69 Å", "Voronoi_volume_A3": 13.7}, "guest_to_neighbours_A": {"Si": [2.37, 2.51, 2.56, 2.64], "Mo": [2.65, 2.66, 2.72, 2.73], "Ta": [2.68, 2.71]}, "guest_Voronoi_volume_A3": 13.6, "largest_move_of_the_host_A": 0.11, "guest_Bader_charge_e": -0.32, "segregation_energy_eV": 0.14}}, {"form": "in place of Si, 3.4 Å from the plane (the tightest site)", "such_places_per_nm2": 3.77, "r²SCAN": {"site_without_the_guest": {"neighbours": "5 Mo at a mean 2.60 Å and 8 Si at a mean 2.83 Å", "Voronoi_volume_A3": 13.3}, "guest_to_neighbours_A": {"Si": [2.48, 2.5, 2.51, 2.51, 2.56], "Mo": [2.65, 2.65, 2.69, 2.69, 2.71]}, "guest_Voronoi_volume_A3": 13.1, "largest_move_of_the_host_A": 0.13, "guest_Bader_charge_e": -0.19, "segregation_energy_eV": 0.3}}, {"form": "in place of Si, 3.4 Å from the plane", "such_places_per_nm2": 3.77, "r²SCAN": {"site_without_the_guest": {"neighbours": "5 Mo at a mean 2.60 Å and 8 Si at a mean 2.82 Å", "Voronoi_volume_A3": 13.3}, "guest_to_neighbours_A": {"Si": [2.5, 2.5, 2.5, 2.51, 2.56], "Mo": [2.65, 2.65, 2.69, 2.71, 2.71]}, "guest_Voronoi_volume_A3": 13.1, "largest_move_of_the_host_A": 0.1, "guest_Bader_charge_e": -0.18, "segregation_energy_eV": 0.3}}, {"form": "in place of Si, 3.4 Å from the plane", "such_places_per_nm2": 3.77, "r²SCAN": {"site_without_the_guest": {"neighbours": "5 Mo at a mean 2.60 Å and 9 Si at a mean 2.89 Å", "Voronoi_volume_A3": 13.4}, "guest_to_neighbours_A": {"Si": [2.5, 2.52, 2.53, 2.54, 2.56, 3.11], "Mo": [2.64, 2.65, 2.7, 2.71, 2.73]}, "guest_Voronoi_volume_A3": 13.2, "largest_move_of_the_host_A": 0.1, "guest_Bader_charge_e": -0.17, "segregation_energy_eV": 0.31}}], "lowest_form": {"segregation_energy_eV": {"r²SCAN": -0.22, "PBEsol": -0.22, "RPBE": -0.17}, "agreement": "The methods agree on the sign. In r²SCAN, PBEsol and RPBE the interface binds the guest. They span 0.05 eV, or 23% of the largest."}, "cohesion": {"method": "The cell is parted between its two materials by 13 Å of vacuum, with a dipole correction, and relaxed. The change in the work of separation is the guest's energy on the faces less that in its lowest form at the interface (Rice and Wang's measure), so a positive one strengthens it and a negative one embrittles it. This is ideal brittle parting, with no plasticity, and it matters only as far as the guest gathers there. r²SCAN relaxed 3 of the potential's forms on the faces. The two materials stay joined at the cell's second interface.", "lab_check": "This sort missed its lab check, of the sign of a guest's effect on adhesion. With the guest in the lowest form that counted on either face, r²SCAN (in some cases r²SCAN+rVV10) had the right sign in 12 of 13 cases where it lowers a measured adhesion, and in 6 of 11 where it raises one (3 of 11 before we found values on oxides' faces unsound, and stopped counting them). With the guest kept on the wire's face those were 9 of 13 and 9 of 11. Most of the measurements are loose, and a bare face can be far more reactive than a real one.", "with_the_guest_on_the_face_of_the_wire": {"form": "in place of Si, 0.2 Å beyond the outermost plane of the face of MoSi2", "r²SCAN": {"site_without_the_guest": {"neighbours": "4 Si at a mean 2.61 Å and 4 Mo at a mean 2.61 Å"}, "guest_to_neighbours_A": {"Si": [2.5, 2.57, 2.59, 2.71], "Mo": [2.66, 2.67, 2.67, 2.84]}, "largest_move_of_the_host_A": 0.08, "guest_Bader_charge_e": -0.05, "change_in_work_function_eV": 0.02, "segregation_energy_eV": -0.92}, "change_in_work_of_separation_eV_per_guest": {"r²SCAN": -0.69, "PBEsol": -0.6, "RPBE": -0.75}, "at_this_coverage": {"r²SCAN": {"J_m2": -0.1, "percent_of_the_clean_work": -2.4}}, "agreement": "The methods agree on the sign. In r²SCAN, PBEsol and RPBE it lowers the work of separation of the interface. They span 0.15 eV, or 20% of the largest."}, "with_the_guest_on_the_face_of_the_other_material": {"form": "1.9 Å beyond the outermost plane of the face of Ta, with one Si site left empty on the other face", "r²SCAN": {"site_without_the_guest": {"neighbours": "4 Si at a mean 2.61 Å and 4 Mo at a mean 2.61 Å"}, "guest_to_neighbours_A": {"Ta": [2.58, 2.58, 2.87, 2.89]}, "largest_move_of_the_host_A": 0.08, "guest_Bader_charge_e": -0.46, "change_in_work_function_eV": -0.2, "segregation_energy_eV": -0.25}, "change_in_work_of_separation_eV_per_guest": {"r²SCAN": -0.02, "PBEsol": 0.34, "RPBE": -0.25}, "at_this_coverage": {"r²SCAN": {"J_m2": 0.0, "percent_of_the_clean_work": -0.1}}, "agreement": "The methods disagree on the sign. In RPBE it lowers the work of this parting, which isn't the easiest. In PBEsol it raises the work of this parting, which isn't the easiest. In r²SCAN the value is within 0.05 eV of zero. They span 0.59 eV, or 174% of the largest."}, "notes_on_the_results": {"doubts": ["The clean MoSi2 parts more easily within itself, so this isn't where the joint would break, and its own atoms may also gain by staying on the other face."]}}, "structure": {"about": "The lowest form at the interface, relaxed in r²SCAN, in Å, from the guest outwards. The interface is normal to z.", "cell": [[-4.539, 7.837, 0.0], [-9.013, -7.837, 0.0], [0.0, 0.0, 23.066]], "atoms": "Cu 0.00 0.00 0.00; Si 2.16 -1.17 -0.01; Si -2.09 -1.36 -0.11; Si 0.01 2.60 -0.04; Mo -2.27 1.27 -0.15; Ta 0.32 -1.30 2.26; Si 1.17 0.59 -2.30; Mo 2.34 1.35 -0.16; Mo -1.08 -0.73 -2.41; Mo 0.07 -2.74 -0.14; Ta 0.64 1.45 2.26; Si -1.07 1.88 -2.33; Ta -2.27 -0.10 2.27; Si 1.18 -2.00 -2.32; Ta 3.21 0.32 2.21; Ta -1.89 2.61 2.27; Si -3.32 0.57 -2.36; Mo 1.17 3.22 -2.37; Si -1.05 -3.35 -2.36; Mo 3.45 -0.72 -2.36; Ta 2.85 -2.49 2.20; Si -4.38 -0.22 -0.04; Ta -2.57 -2.83 2.19; Si -2.24 3.89 -0.10; Si -3.30 -2.04 -2.37; Si 4.55 -0.01 -0.11; Si 2.30 3.93 -0.12; Si 3.45 1.88 -2.38; Si 0.06 -0.07 -4.62; Si -2.12 -4.13 -0.05; Ta 0.00 -4.05 2.26; Ta -0.83 0.69 4.62; Ta 0.95 4.26 2.20; Ta 1.74 -0.45 4.63; Mo -4.39 -2.74 -0.19; Ta -1.18 -2.11 4.60; Mo 0.01 5.21 -0.16; Si -1.09 4.52 -2.36; Ta 3.50 3.22 2.18; Si 4.63 2.47 -0.11; Si 0.07 2.55 -4.62; Mo -2.19 1.24 -4.64; Si -2.17 -1.36 -4.63; Mo 2.32 1.24 -4.63; Si 0.07 -5.34 -0.12; Mo 1.21 -4.64 -2.36; Si 2.34 -1.37 -4.62; Mo 0.08 -2.68 -4.64; Ta -4.85 1.07 2.19; Ta 2.07 2.37 4.60; Ta 1.43 -3.23 4.61; Ta -0.52 3.48 4.63; Ta -5.22 -1.73 2.19; Ta -3.44 1.81 4.60; Ta -3.76 -0.97 4.61; Mo -5.57 -0.74 -2.38; Si 3.45 4.51 -2.38; Mo -3.30 -4.66 -2.39; Ta 5.76 -0.69 2.18; Si 5.71 0.59 -2.39; Si 1.18 5.80 -2.37; Si -2.21 3.84 -4.63; Si -4.45 -0.07 -4.63; Si 2.31 3.84 -4.63; Si -2.18 -3.99 -4.63; Ta 4.33 -1.55 4.59; Si 4.57 -0.08 -4.63; Si -1.04 -5.96 -2.38; Ta 4.64 1.26 4.61; Ta -2.94 -5.64 2.19; Si 2.35 6.39 -0.10; Ta -1.49 -4.89 4.62; Mo 0.05 5.16 -4.64; Mo -4.44 -2.68 -4.65; Si 4.59 2.55 -4.63; Mo -2.15 -6.67 -0.19; Mo -1.05 -0.72 -6.91; Si 1.21 0.59 -6.90; Si 0.10 -5.28 -4.63; Ta 0.28 -1.27 6.92; Ta 0.60 1.52 6.92; Ta -4.08 -3.77 4.57; Si -1.07 1.89 -6.90; Si 1.20 -2.03 -6.90; Ta -2.33 -0.15 6.91; Ta 2.36 5.18 4.61; Ta 3.19 0.40 6.95; Ta -1.98 2.65 6.92; Si -3.30 0.60 -6.90; Mo 1.19 3.20 -6.89; Si -1.03 -3.32 -6.90; Mo 3.46 -0.72 -6.89; Ta -6.35 0.15 4.58; Ta 2.87 -2.40 6.91; Si -3.31 -2.03 -6.90; Si 3.45 1.88 -6.89; Ta -2.64 -2.93 6.90; Ta -0.06 -4.07 6.91; Ta 0.92 4.32 6.95; Si 2.32 6.47 -4.63; Si -1.06 4.51 -6.89; Mo -2.17 -6.60 -4.64; Ta 3.49 3.21 6.93; Mo 1.22 -4.64 -6.91; Ta -4.91 0.99 6.91; Ta -5.23 -1.82 6.95; Mo -5.56 -0.72 -6.90; Si 3.46 4.51 -6.89; Mo -3.29 -4.64 -6.90; Si 5.73 0.59 -6.90; Ta 5.76 -0.71 6.92; Si 1.18 5.80 -6.89; Si -1.04 -5.95 -6.90; Si 0.08 -0.05 -9.18; Ta -0.86 0.65 9.25; Ta -2.96 -5.74 6.95; Ta 1.68 -0.54 9.32; Si 0.07 2.57 -9.16; Mo -2.18 1.24 -9.19; Mo 2.33 1.26 -9.15; Si -2.16 -1.39 -9.18; Si 2.34 -1.35 -9.16; Ta -1.21 -2.08 9.25; Mo 0.09 -2.68 -9.19; Ta 2.04 2.28 9.34; Ta 1.41 -3.27 9.25; Ta -0.59 3.38 9.32; Ta -3.48 1.84 9.25; Ta -3.75 -0.89 9.32; Si -4.43 -0.08 -9.16; Si 2.33 3.85 -9.14; Si -2.19 3.87 -9.18; Si -2.16 -4.00 -9.16; Si 4.60 -0.07 -9.14; Ta 4.31 -1.64 9.34; Ta 4.60 1.24 9.36; Mo -4.41 -2.69 -9.16; Mo 0.06 5.18 -9.15; Si 4.59 2.55 -9.15; Ta -1.49 -4.81 9.32; Si 0.11 -5.31 -9.18; Ta -4.11 -3.71 9.34; Ta 2.34 5.16 9.36; Ta -6.38 0.21 9.34; Si 2.32 6.47 -9.15; Mo -1.04 -0.72 -11.40; Mo -2.14 -6.61 -9.16; Si 1.17 0.74 -11.50; Si -1.06 1.94 -11.44; Si 1.21 -1.98 -11.44; Mo 1.18 3.26 -11.34; Mo 3.45 -0.65 -11.34; Si -3.28 0.55 -11.44; Si -1.01 -3.37 -11.44; Si 3.44 1.97 -11.42; Si -3.24 -2.17 -11.50; Mo 1.23 -4.63 -11.40; Si -1.10 4.66 -11.50; Mo -5.53 -0.78 -11.34; Mo -3.26 -4.69 -11.34; Si 3.50 4.44 -11.42; Si 5.77 0.52 -11.42; Si 1.17 5.89 -11.42; Si -0.97 -6.09 -11.50"}, "run_times": ["relaxations with the learned potential PET-MAD, which propose the guest's sites, 3 runs (81 to 164 atoms): 48 to 192 s each on 16 vCPUs (AMD EPYC).", "r²SCAN relaxation, 16 runs (81 to 164 atoms): 49 to 896 s each on 8 vCPUs (AMD EPYC, AMD EPYC 9755, Intel Xeon, Intel Xeon 6975P-C).", "r²SCAN single point, with a search for lower electronic states, in the DFT code, 4 runs (81 atoms): 231 to 803 s each on 8 vCPUs (AMD EPYC, Intel Xeon).", "PBEsol stresses of the perfect crystal, for its lattice, in the DFT code (3 atoms): 20 s on 16 vCPUs (AMD EPYC).", "PBEsol single point, with a search for lower electronic states, in the DFT code, 4 runs (81 atoms): 127 to 170 s each on 8 vCPUs (AMD EPYC).", "RPBE stresses of the perfect crystal, for its lattice, in the DFT code (3 atoms): 19 s on 16 vCPUs (AMD EPYC).", "RPBE single point, with a search for lower electronic states, in the DFT code, 4 runs (81 atoms): 97 to 159 s each on 8 vCPUs (AMD EPYC).", "r²SCAN single point, with a search for lower electronic states, in the DFT code, 2 runs (164 atoms): 55 to 122 s each on one H200.", "r²SCAN single point, with a search for lower electronic states, in the DFT code, 6 runs (164 atoms): 1,003 to 2,293 s each on 16 vCPUs (AMD EPYC, AMD EPYC 9755, Intel Xeon, Intel Xeon 6975P-C).", "PBEsol single point, with a search for lower electronic states, in the DFT code, 7 runs (164 to 432 atoms): 22 to 43 s each on one H100.", "RPBE single point, with a search for lower electronic states, in the DFT code, 7 runs (164 to 432 atoms): 24 to 56 s each on one H100.", "r²SCAN single point, with a search for lower electronic states, in the DFT code, 4 runs (164 to 432 atoms): 52 to 94 s each on one H100.", "rev-vdW-DF2 stresses of the perfect crystal, for its lattice, in the DFT code (3 atoms): 36 s on 16 vCPUs (Intel Xeon).", "rev-vdW-DF2 single point, with a search for lower electronic states, in the DFT code, 2 runs (81 atoms): 126 to 232 s each on 8 vCPUs (AMD EPYC, Intel Xeon).", "r²SCAN relaxation (432 atoms): 21 s on one H100.", "rev-vdW-DF2 single point, with a search for lower electronic states, in the DFT code, 2 runs (432 atoms): 23 to 35 s each on one H100."]}